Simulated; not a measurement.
{"formula": "Sr6ZnIn", "space_group": "I4/mmm", "property": "orbital make-up of the electronic states", "method": {"name": "r²SCAN, with Löwdin's projections of the states", "program": "our DFT code", "known_error": "In our tests on 61 crystals, our DFT code and VASP agreed within 0.05 eV on a centre and 1 point on a share nine times in ten, but another choice of orbitals often changes a share by 10 to 60% of itself, and typically moves a centre by 0.1 eV, or by 0.3 for an early metal's d and 0.7 for a metal's p."}, "notes": ["Our DFT code projects the states on free atoms' orbitals, made orthogonal by Löwdin's method, and our own script averages over energy, so counts and shares are approximate.", "A shell's centre is the mean energy of the middle 80% of its filled states, over all its element's atoms, and its marks are the means around their 10% and 90% points. Its count includes its share of the bonds, so a formally empty shell has one too.", "In our tests against measurement (in arXiv:1505.05245 and arXiv:2007.11150), r²SCAN put the d states of Zn and Cd 1.6 to 3.2 eV too high.", "Energies are from the Fermi level, and states are counted down to −17 eV. A shell may have gaps between its marks, so its centre is a mean and needn't be a level. Weight in a distant band can pull a mark far out, and the centre too.", "Densities of states are of both spins, and are converged to about 5%, except beside narrow peaks and in dips. Those at the Fermi level are averaged over about 0.1 eV, so beside a steep edge they take in its tail.", "The rest of the states lies in shells that aren't named, such as most elements' outer s, or in no orbital, as between the atoms. Most metals' empty p shells aren't projected on, so their neighbours' counts and shares take in part of that weight.", "The empty d shell of Sr is projected on for the shares, and not for the counts.", "The d shell of Sr is wide enough to take in part of the neighbours' states, so its weight at the Fermi level can be too high.", "These states are calculated without spin–orbit coupling, which would split In 5p."], "structure": {"cell": {"a": 5.783, "c": 20.877}, "sites": [["Sr", "4e", 0, 0, 0.2514], ["Sr", "8g", 0, 0.5, 0.0905], ["Zn", "2a", 0, 0, 0], ["In", "2b", 0, 0, 0.5]], "relaxed_in": "r²SCAN", "starting_structure": "a calculated one from the Alexandria database"}, "values": {"filled_shells": {"Zn 3d": {"electrons_per_atom": 10.0, "centre_eV": -7.26, "lower_mark_eV": -7.3, "upper_mark_eV": -7.2}, "In 5s": {"electrons_per_atom": 1.7, "centre_eV": -5.2, "lower_mark_eV": -5.9, "upper_mark_eV": -2.9}, "In 5p": {"electrons_per_atom": 3.6, "centre_eV": -1.07, "lower_mark_eV": -2.5, "upper_mark_eV": -0.4}}, "states_at_the_fermi_level_per_eV_per_atom": 0.52, "mean_states_per_eV_per_atom_in_ranges_from_the_fermi_level": {"−1.5 to 0 eV": 0.75, "−0.3 to 0 eV": 0.44, "0 to 0.3 eV": 0.76, "0 to 1.5 eV": 1.11}, "shares_at_the_fermi_level_percent": {"Sr 4d": 66, "In 5p": 8, "In 5s": 1, "the rest": 25}, "states_at_the_fermi_level_per_eV_per_atom_of_its_element": {"Sr 4d": 0.45, "Zn 3d": 0.003, "In 5s": 0.058, "In 5p": 0.31}}, "ground_state": {"method": "r²SCAN", "program": "our DFT code", "energy_above_hull_meV_per_atom": null, "magnetic_order": "antiferromagnetic", "kind_of_order_is_decided_in_this_method": false}, "notes_on_the_results": {"notes": ["Within 1.5 eV of the Fermi level the density of states, per eV and atom and averaged over about 0.1 eV, is highest (1.47) at +1.10 eV. Within 1.5 eV of the Fermi level it is lowest (0.43) at −0.10 eV.", "The remaining notes are on the crystal's structure and ground state.", "The magnetic order is undecided, since the lowest states are too close to rank with confidence. The spin density's absolute value adds up to 2.08 μB per formula unit, and the moments within atomic spheres, without their signs, to 0.09. Before it's relaxed, this state lies 6.1 meV per atom below the one without spin. Another pattern of the spins is too close in energy to rank, so the pattern is in doubt, and with it the bands near the Fermi level. DFT often gives a metal weak moments that the real one lacks, so this one's may not be real.", "The energy above the hull has no value, since the competing phases weren't searched for spins that no one atom holds, which could lower them too."]}, "run_times": {"this_property": ["Our DFT code, r²SCAN single point with density of states, 2 runs (8 atoms, 7×7×7 k-mesh, 12×12×12 k-mesh for the density of states, spin-polarised): 9.8 to 15 min each on 4 vCPUs (Intel Xeon).", "Our DFT code, r²SCAN single point with density of states, 2 runs (8 atoms, 7×7×7 k-mesh, 12×12×12 k-mesh for the density of states, spin-polarised): 3.6 to 4.8 min each on 16 vCPUs (Intel Xeon).", "Together these used 3.9 vCPU-hours.", "Of these, the runs added for the analysis of the shells (methods run: r²SCAN) used 2.0 vCPU-hours.", "Of these, the runs added for the analysis of the Fermi level (methods run: r²SCAN) used 1.9 vCPU-hours.", "A calculation may also rest on runs that weren't added for it."]}}